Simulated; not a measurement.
{"formula": "ZnCO3", "space_group": "R-3c", "property": "the elastic constants, and the bulk, shear and Young's moduli", "method": {"name": "small strains, starting from the crystal as relaxed in revPBE", "program": "our DFT code", "run_in": "revPBE", "as_run": ["Our DFT code strained the relaxed crystal, in revPBE."], "by_quantity": ["bulk modulus: revPBE, Hill's mean"], "in_general": "The cell is strained slightly along each independent direction, its atoms are relaxed, and the elastic constants are read from the stresses, in the ground state's own method and magnetic order. The moduli are Hill's means for a dense polycrystal at 0 K. They say how a perfect crystal gives at first, and nothing of when it yields or breaks. Our DFT code, VASP or ABINIT gives the forces and stresses, and our own scripts fit the constants to them. Outside our DFT code they also relax the atoms, and they correct VASP's stress for its cutoff."}, "notes": ["Our DFT code strained the relaxed crystal, in revPBE."], "values": {"bulk_modulus_in_GPa": 102, "shear_modulus_in_GPa": 41, "Young's_modulus_in_GPa": 108}, "structure": {"cell": {"a": 4.747, "c": 15.536}, "sites": [["Zn", "6b", 0, 0, 0], ["C", "6a", 0, 0, 0.25], ["O", "18e", 0.2736, 0, 0.25]], "relaxed_in": "revPBE", "starting_structure": "a measured one from the Crystallography Open Database"}, "notes_on_the_results": {"notes": ["Elastic constants in GPa (atoms relaxed under strains of about 1%, x along a and y in the plane of a and b): C₁₁ = 199, C₁₂ = 97.1, C₁₃ = 57.0, C₃₃ = 130, C₄₄ = 29.1, C₁₄ = −2.5.", "A polycrystal, by Hill's mean: bulk modulus 102 GPa, shear modulus 41.0 GPa, Young's modulus 108 GPa, Poisson's ratio 0.32."]}, "run_times": {"this_calculation": ["Our DFT code, revPBE relaxation in a fixed cell for the elastic constants, 4 runs (10 atoms, 196 k-points): from 12 s (4 steps) to 18 s (6 steps) on 4 vCPUs (AMD EPYC), summing to 61 s."]}}